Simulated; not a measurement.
{"formula": "VCo5Ir6", "space_group": "Immm", "property": "Mössbauer parameters", "of": {"nucleus": "193Ir"}, "method": {"name": "r²SCAN", "program": "dft", "known_error": "These runs use the DFT code's usual PAW data, as the ground state did."}, "notes": ["The hyperfine field rests on the calculated magnetic order, leaves out its orbital and dipolar parts, which can be as large, and isn't given as a value. It has hardly been tested at this nucleus, and may be several times off.", "Spin–orbit coupling is left out, which can move the gradients at and beside Ir. In our tests it moved some heavy elements' by next to nothing, and Bi's in Bi₂Se₃ by over half.", "The gradients are those of the magnetic state, whose order, uneven filling of the orbitals or slight distortion can give a site a gradient or an asymmetry that the structure's symmetry forbids.", "The remaining notes are on the crystal's structure and ground state.", "r²SCAN puts the magnetic metals Cr, Fe and Co too low in energy beside many of their compounds, so one that has been made can seem unstable, most of all where that element is among its competing phases.", "r²SCAN can give a metal moments that are too large, or that the real one lacks, and can choose the wrong order."], "values": {"sites": {"Ir1": {"isomer_shift_mm_per_s": 0.92, "quadrupole_splitting_mm_per_s": 1.98, "Vzz_1e21_V_per_m2": 12.7, "asymmetry": 0.19, "Vzz_axis": "along b", "contact_hyperfine_field_T": null}, "Ir2": {"isomer_shift_mm_per_s": 0.74, "quadrupole_splitting_mm_per_s": 1.89, "Vzz_1e21_V_per_m2": 12.2, "asymmetry": 0.09, "Vzz_axis": "along b", "contact_hyperfine_field_T": null}}, "mean_isomer_shift_mm_per_s": 0.8}, "structure": {"cell": {"a": 3.796, "b": 7.117, "c": 11.377}, "sites": [["V", "2a", 0, 0, 0], ["Co", "2d", 0.5, 0, 0.5], ["Co", "4i", 0, 0, 0.3339], ["Co", "4j", 0.5, 0, 0.1631], ["Ir", "4h", 0, 0.2509, 0.5], ["Ir", "8l", 0, 0.2495, 0.1668]], "relaxed_in": "r²SCAN", "starting_structure": "a calculated one from the Alexandria database"}, "ground_state": {"method": "r²SCAN", "program": "dft", "energy_above_hull_meV_per_atom": 99, "magnetic_order": "antiferromagnetic"}, "notes_on_the_results": {"notes": ["The parameters are for atoms at rest. Velocities are for the γ ray of 73 keV. The splitting has the sign of eQVzz, for the ground level's tabulated quadrupole moment Q of +751 mb (Stone, IAEA, INDC(NDS)-0833, 2021). A site's number counts its element's sites in the structure's order.", "At Ir1 the calculation gives a contact hyperfine field of size 7.9 T.", "At Ir2 the calculation gives a contact hyperfine field of size 2.9 T.", "By Löwdin's projections in the DFT code, Ir1's d orbitals hold 7.99 electrons, and dxy + dx²−y² − (dxz + dyz)/2 − dz² is −0.07, with z along the axis of Vzz; Ir2's d orbitals hold 8.01 electrons, and dxy + dx²−y² − (dxz + dyz)/2 − dz² is −0.08, with z along the axis of Vzz. These counts move charge from anions to cations, so they compare only between sites with like neighbours, and to about 0.03 electron. A positive imbalance makes Vzz more positive, but uneven p orbitals, which aren't counted, often outweigh it.", "The isomer shift is against Ir metal, from the density at the nucleus by a straight line that is fitted to the measured shifts of 7 sites. So few sites make the known error itself unsure, and five of them are complex ions, which we calculated in salts of our own choice."]}, "run_times": {"this_property": ["r²SCAN single point with electric field gradients (24 atoms, 576 k-points, spin-polarised): 83 s on 16 vCPUs (Intel Xeon).", "r²SCAN single point with electric field gradients on a coarser k-mesh as a check (24 atoms, 270 k-points, spin-polarised): 3.1 min on 16 vCPUs (Intel Xeon).", "r²SCAN single point (24 atoms, 270 k-points, spin-polarised): 69 s on 16 vCPUs (AMD EPYC).", "Together these used 90 vCPU-minutes."]}}